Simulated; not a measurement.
{"material": "AlN with Nd on 4.17% of the cation sites, stress-free", "series": ["AlN with 2 X on cation sites, in a cell of 48 formula units, stress-free: the element X changes", "AlN with n Nd on cation sites, in a cell of 48 formula units, stress-free: the number n changes"], "method": "Plane-wave PAW DFT in our DFT code, with static nuclei, in a neutral periodic cell of 48 formula units, Al46Nd2N48. Structures were searched with the learned potential PET-MAD, which also proposed the steps, and relaxed on r²SCAN+rVV10's forces at the k-point (¼, ¼, ¼). Values in r²SCAN, PBEsol and LDA are each relaxed again in that functional, on its own lattice, and HSE06's are single points on the r²SCAN+rVV10 structures. Energies, gaps and charges are taken on four k-points that include Γ, after a search for lower electronic states, which also tries spin in the main method, and in the others if the gap is narrow. A gap is between the last filled and the first empty level there, a defect's included. The smooth cutoff is centred at 570 eV, or 510 eV in HSE06. The cell's size and c/a are free, and it keeps its hexagonal shape. The cations are in one fixed quasi-random arrangement. The 4f shell of Nd is held in the core. Coordinations are Hoppe's effective ones, with their weighted bond lengths. The dopants' and vacancies' sites aren't searched again in the reversed state, so it can differ in energy. Uniform reversal is a climbing elastic band on which the columns of atoms along c are held in step. The atoms are otherwise free. A barrier is its top over the starting state. That top wasn't tested for a second unstable direction, so a lower way may lie beside it. The polarisation is half the charge that a reversal moves along c, by Berry phases. Those phases, and the images' and the reversed state's energies, are at (¼, ¼, ¼). The steepest slope is the field along c at which the band's own path would run downhill throughout. Nothing is relaxed in a field, so it only estimates the intrinsic coercive field. Real films switch by nuclei and moving walls, at lower fields. The free path holds no atoms, and its barrier depends on the cell's size. It was searched with PET-MAD, on which its way between the saddles rests. The other methods have only the saddle that is highest in the main one.", "known_errors": ["The checks against measurements give mean differences, for r²SCAN+rVV10 unless another method is named. Our marks were set beforehand. A value's is in brackets, and changes between compositions or stresses have to be within 50% of their size, with 80% going the right way.", "The polarisation, against the remanent one of AlScN, AlBN, AlYN, AlGdN, GaScN and ZnMgO films: 7% off on 15 values (mark 10%); the changes are 37% off; 6 of 6 go the right way. This met our marks.", "The steepest slope of a uniform reversal's energy against its polarisation, in stress-free cells, against alloy films' coercive fields: 4.0 times as large on 9 values (mark 50%). This missed our marks. In clamped AlScN it's 6 times. Films switch by nuclei and moving walls.", "That slope's relative changes, against those of coercive fields: the changes are 39% off; 12 of 14 go the right way. This met our marks.", "Barriers have no measured values. Other dopants weren't checked, nor the effects of vacancies.", "VASP's r²SCAN+rVV10 differs by 1% on 6 barriers (of 228 meV per formula unit on average).", "In undoped crystals, on 24 barriers (of 409 meV per formula unit on average), the differences from the RPA are 3% for r²SCAN+rVV10, 4% for r²SCAN, 8% for PBEsol, 4% for LDA and 2% for HSE06.", "The free path is searched twice, the second time harder, and the lower sound one is kept. ", "Our DFT code warns that the Berry phases' mesh is coarse, but 2×2×4 k-points changed 7 polarisations by 0.2% at most.", "Another quasi-random arrangement of the dopants changed 12 uniform barriers by 4% on average, and 19 meV per formula unit at most."], "starting_state": {"r²SCAN+rVV10": {"a_A": 3.137, "c_A": 5.022, "c_over_a": 1.601, "mean_u": 0.3819, "least_and_most_buckling_of_a_column_A": [0.37, 0.65], "volume_per_cation_site_A3": 21.39, "by_element": {"Al": {"coordination": 4.0, "bond_A": 1.896, "bader_charge_e": 2.5}, "Nd": {"coordination": 4.0, "bond_A": 2.257, "bader_charge_e": 1.85}, "N": {"coordination": 3.9, "bond_A": 1.898, "bader_charge_e": -2.47}}}, "gap_eV": {"r²SCAN+rVV10": 4.34, "HSE06": 5.11}}, "uniform_reversal": {"by the layered hexagonal structure": {"motion": "Each buckled layer flattens, and buckles the other way.", "barrier_meV_per_formula_unit": {"r²SCAN+rVV10": 253.0, "r²SCAN": 262.1, "PBEsol": 211.6, "LDA": 212.4, "HSE06": 247.6}, "polarisation_uC_per_cm2": {"r²SCAN+rVV10": 131.7, "r²SCAN": 131.4, "PBEsol": 130.5, "LDA": 132.6}, "steepest_slope_as_a_field_there_and_back_MV_per_cm": {"r²SCAN+rVV10": [32.1, 32.1], "r²SCAN": [32.7, 32.7], "PBEsol": [27.8, 28.5], "LDA": [28.3, 28.2]}, "reversed_state's_energy_meV_per_formula_unit": {"r²SCAN+rVV10": 0.0, "r²SCAN": 0.0, "PBEsol": 0.0, "LDA": 0.0}, "r²SCAN+rVV10": {"anions'_mean_travel_against_the_cations_A": 1.186, "effective_charge_of_an_anion_over_that_travel_e": -2.97, "images": {"charge_switched_uC_per_cm2": [0.0, 8.0, 19.1, 35.7, 59.5, 91.8, 133.4, 174.1, 205.6, 228.5, 244.3, 255.3, 263.3], "energy_meV_per_formula_unit": [0.0, 17.9, 64.1, 131.7, 202.1, 246.5, 253.1, 244.9, 198.0, 128.5, 63.7, 18.0, 0.0], "largest_force_left_eV_per_A": 0.03}}, "top": {"r²SCAN+rVV10": {"a_A": 3.323, "c_A": 4.229, "c_over_a": 1.273, "mean_u": 0.5014, "least_and_most_buckling_of_a_column_A": [-0.01, 0.0], "volume_per_cation_site_A3": 20.22, "by_element": {"Al": {"coordination": 4.5, "bond_A": 1.949, "bader_charge_e": 2.52}, "Nd": {"coordination": 4.9, "bond_A": 2.254, "bader_charge_e": 1.82}, "N": {"coordination": 4.4, "bond_A": 1.951, "bader_charge_e": -2.49}}}, "gap_eV": {"r²SCAN+rVV10": 3.56, "HSE06": 4.26}}}}, "lowest_free_path_found": {"search": "PET-MAD relaxed 10 paths, towards 1 reversed state. The one that was kept, by its r²SCAN+rVV10 top, began as the route by the layered hexagonal structure, taken by single columns. It has 22 high summits in PET-MAD, of which r²SCAN+rVV10 refined 1.", "barrier_meV_per_formula_unit": {"r²SCAN+rVV10": 81.7, "r²SCAN": 77.3, "PBEsol": 80.8, "LDA": 84.5, "HSE06": 77.6}, "r²SCAN+rVV10": {"barrier_eV_per_cell": 3.92, "barrier_over_the_lowest_uniform_one": 0.32, "columns_at_the_top": {"under a fifth of the way": 7, "on their way": 1, "over four fifths of the way": 16}}, "top": {"r²SCAN+rVV10": {"a_A": 3.142, "c_A": 5.119, "c_over_a": 1.629, "mean_u": 0.5452, "least_and_most_buckling_of_a_column_A": [-0.68, 0.67], "volume_per_cation_site_A3": 21.89, "by_element": {"Al": {"coordination": 3.9, "bond_A": 1.891, "bader_charge_e": 2.5}, "Nd": {"coordination": 4.0, "bond_A": 2.25, "bader_charge_e": 1.89}, "N": {"coordination": 3.8, "bond_A": 1.893, "bader_charge_e": -2.47}}}, "gap_eV": {"r²SCAN+rVV10": 4.02, "HSE06": 4.74}}}, "changes": {"from": "AlN, stress-free", "the barrier to uniform reversal by the layered hexagonal structure, in meV per formula unit": {"r²SCAN+rVV10": 26.8, "r²SCAN": 27.3, "PBEsol": 17.1, "LDA": 18.3, "HSE06": 24.0, "methods_agree_on_the_sign": "yes"}, "the barrier on the lowest free path found, in meV per formula unit": {"r²SCAN+rVV10": -13.3, "r²SCAN": -14.1, "PBEsol": -11.7, "LDA": -11.5, "HSE06": -14.4, "methods_agree_on_the_sign": "yes"}, "the polarisation that reverses by the layered hexagonal structure, in μC/cm²": {"r²SCAN+rVV10": -3.3, "r²SCAN": -3.3, "PBEsol": -3.3, "LDA": -3.4, "methods_agree_on_the_sign": "yes"}}, "r²SCAN+rVV10_structure_at_the_top_by_the_layered_hexagonal_structure": {"cell_A": [[9.969, 0.0, 0.0], [0.0, 11.511, 0.0], [0.0, 0.0, 8.458]], "fractional_positions": {"Al": "0.9995 0.0028 0.9691; 0.1634 0.2552 0.9694; 0.0030 0.1676 0.2191; 0.1655 0.4202 0.2194; 0.9966 0.0008 0.4710; 0.1637 0.2588 0.4706; 0.0018 0.1674 0.7210; 0.1654 0.4195 0.7209; 0.9981 0.4992 0.9694; 0.1653 0.7452 0.9685; 0.0034 0.6658 0.2192; 0.1591 0.9112 0.2087; 0.9970 0.4990 0.4711; 0.1615 0.7433 0.4719; 0.0005 0.6638 0.7212; 0.1597 0.9120 0.7306; 0.3306 0.0021 0.9690; 0.5019 0.2511 0.9692; 0.3304 0.1747 0.2087; 0.4982 0.4115 0.2193; 0.5018 0.2552 0.4709; 0.3315 0.1753 0.7305; 0.4982 0.4155 0.7211; 0.3334 0.4995 0.9692; 0.4946 0.7497 0.9586; 0.3283 0.6665 0.2195; 0.5008 0.9191 0.2072; 0.3335 0.4996 0.4712; 0.4991 0.7475 0.4831; 0.3305 0.6645 0.7210; 0.5055 0.9168 0.7316; 0.6695 0.0021 0.9693; 0.8345 0.2471 0.9693; 0.6665 0.1670 0.2192; 0.8363 0.4077 0.2196; 0.6718 0.0001 0.4707; 0.8346 0.2464 0.4709; 0.6666 0.1671 0.7210; 0.8366 0.4114 0.7208; 0.6685 0.4914 0.9598; 0.8402 0.7545 0.9595; 0.8385 0.9233 0.2184; 0.6696 0.4919 0.4814; 0.8410 0.7554 0.4816; 0.6694 0.6645 0.7212; 0.8346 0.9214 0.7218", "Nd": "0.3312 0.0013 0.4697; 0.6688 0.6653 0.2207", "N": "0.0021 0.0047 0.2173; 0.1641 0.2549 0.2176; 0.0038 0.1666 0.4720; 0.1638 0.4223 0.4694; 0.0009 0.0026 0.7243; 0.1637 0.2550 0.7237; 0.0013 0.1680 0.9695; 0.1660 0.4205 0.9722; 0.9962 0.4999 0.2196; 0.1658 0.7455 0.2177; 0.9981 0.6618 0.4744; 0.1404 0.9014 0.4707; 0.9987 0.4986 0.7223; 0.1654 0.7467 0.7240; 0.9990 0.6640 0.9675; 0.1611 0.9121 0.9709; 0.3298 0.0042 0.1963; 0.4992 0.2478 0.2178; 0.3316 0.1946 0.4723; 0.5006 0.4187 0.4739; 0.3305 0.0016 0.7432; 0.5020 0.2501 0.7237; 0.3313 0.1741 0.9684; 0.4981 0.4166 0.9680; 0.3350 0.5001 0.2218; 0.4753 0.7613 0.2189; 0.3317 0.6660 0.4748; 0.5247 0.9054 0.4737; 0.3326 0.4986 0.7201; 0.4961 0.7497 0.7243; 0.3317 0.6639 0.9671; 0.5039 0.9168 0.9667; 0.6682 0.0005 0.2168; 0.8362 0.2443 0.2222; 0.6650 0.1665 0.4698; 0.8360 0.4116 0.4741; 0.6685 0.0028 0.7247; 0.8340 0.2461 0.7195; 0.6674 0.1680 0.9718; 0.8361 0.4117 0.9680; 0.6684 0.4719 0.2201; 0.8596 0.7652 0.2218; 0.6702 0.6624 0.4949; 0.8342 0.9212 0.4740; 0.6687 0.4925 0.7227; 0.8389 0.7546 0.7202; 0.6695 0.6650 0.9480; 0.8346 0.9197 0.9678"}}, "run_times": ["one route's r²SCAN+rVV10 relaxations and elastic bands in our DFT code, with starts and steps from PET-MAD (96 atoms): 580 s on 8 vCPUs (AMD EPYC 9755).", "a search for paths with PET-MAD, and its r²SCAN+rVV10 saddles in our DFT code, 2 runs (96 atoms): 2,486 to 5,378 s each on 16 vCPUs (Intel Xeon 6975P-C).", "r²SCAN+rVV10 single points in our DFT code, with a search for lower electronic states and Bader charges (96 atoms): 412 s on 8 vCPUs (AMD EPYC 9755).", "the phases, bands and saddle relaxed again in r²SCAN, in our DFT code, with steps from PET-MAD (96 atoms): 227 s on 8 vCPUs (AMD EPYC 9755).", "r²SCAN single points in our DFT code, with a search for lower electronic states (96 atoms): 292 s on 8 vCPUs (AMD EPYC 9755).", "the phases, bands and saddle relaxed again in PBEsol, in our DFT code, with steps from PET-MAD (96 atoms): 808 s on 8 vCPUs (AMD EPYC 9755).", "PBEsol single points in our DFT code, with a search for lower electronic states (96 atoms): 120 s on 8 vCPUs (AMD EPYC 9755).", "the phases, bands and saddle relaxed again in LDA, in our DFT code, with steps from PET-MAD (96 atoms): 249 s on 8 vCPUs (AMD EPYC 9755).", "LDA single points in our DFT code, with a search for lower electronic states (96 atoms): 116 s on 8 vCPUs (AMD EPYC 9755).", "HSE06 single points in our DFT code, with a search for lower electronic states (96 atoms): 32 s on one H100.", "r²SCAN+rVV10 single points in our DFT code, with a search for lower electronic states and Berry phases (96 atoms): 420 s on 8 vCPUs (AMD EPYC 9755).", "r²SCAN single points in our DFT code, with a search for lower electronic states and Berry phases (96 atoms): 382 s on 8 vCPUs (AMD EPYC 9755).", "PBEsol single points in our DFT code, with a search for lower electronic states and Berry phases (96 atoms): 276 s on 8 vCPUs (AMD EPYC 9755).", "LDA single points in our DFT code, with a search for lower electronic states and Berry phases (96 atoms): 144 s on 8 vCPUs (AMD EPYC 9755)."]}